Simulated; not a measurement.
{"formula": "CoSi3P3", "space_group": "P2_1", "property": "second-order optical susceptibility", "method": {"name": "r²SCAN perturbation theory to third order, for the electrons at low frequency with the ions held", "program": "The DFT code, with our own scripts for the figures over directions", "known_error": "In our tests on CdTe, ZnGeP₂, GaAs and ZnO, whose gaps in r²SCAN are under 1.5 eV, the largest entries were 1.2, 1.2, 1.35 and 3.2 times those measured with infrared light (ZnO's by Zu et al., arXiv:2304.14532), and a smaller entry was far rougher."}, "notes": ["The response has local fields but no excitons, and keeps r²SCAN's own gap, which is about 1.5 eV on its k-mesh, though a mesh can miss the band edges.", "d is half of χ⁽²⁾, in Voigt's notation with x, y and z along a, b and c. Symmetry, and Kleinman's at low frequency, gives the entries that aren't listed, and all change sign in the inverted crystal.", "A powder's d is Kurtz and Perry's root mean square over orientations, which ignores phase matching. The largest d is a size, without its sign.", "The remaining notes are on the crystal's structure and ground state.", "The gap in r²SCAN is typically 20 to 30% too narrow, by our tests."], "values": {"powder_d_pm_per_V": 28.7, "largest_d_with_pump_and_harmonic_polarised_alike_pm_per_V": 52.3, "light_polarised_for_that_d": "along b", "d_pm_per_V": {"d22": 52.3, "d14": 22.4, "d23": -3.3, "d16": -2.73}, "refractive_indices_for_light_polarised": {"along b": 3.984, "at θ = 81° from z and φ = 0° from x": 4.036, "at θ = 9° from z and φ = 180° from x": 4.095}, "miller_ratio_pm_per_V": 0.008}, "structure": {"cell": {"a": 5.903, "b": 5.712, "c": 12.747, "beta": 90.1}, "sites": [["Co", "2a", 0.0078, 0, 0.3784], ["Co", "2a", 0.4811, 0.0689, 0.8852], ["Si", "2a", 0.0634, 0.5364, 0.9276], ["Si", "2a", 0.0792, 0.369, 0.4542], ["Si", "2a", 0.1734, 0.5051, 0.1805], ["Si", "2a", 0.3613, 0.9503, 0.4272], ["Si", "2a", 0.3723, 0.9707, 0.7227], ["Si", "2a", 0.473, 0.9375, 0.1717], ["P", "2a", 0.0252, 0.1264, 0.6739], ["P", "2a", 0.124, 0.1423, 0.9264], ["P", "2a", 0.1315, 0.1107, 0.2196], ["P", "2a", 0.3463, 0.5778, 0.6797], ["P", "2a", 0.4134, 0.6973, 0.9506], ["P", "2a", 0.4391, 0.5527, 0.4277]], "relaxed_in": "r²SCAN", "starting_structure": "a calculated one from the Materials Project"}, "ground_state": {"method": "r²SCAN", "program": "dft", "energy_above_hull_meV_per_atom": 0, "magnetic_order": "none"}, "notes_on_the_results": {"notes": ["Miller's ratio is the powder's d over the cube of the mean linear susceptibility. The run bounds its own numerical error at 0.01 pm/V in an entry of d."]}, "run_times": {"this_property": ["r²SCAN DFPT Raman tensors and χ⁽²⁾ with their ground state (28 atoms, 32 k-points, 324-point k-mesh for the density and further k-points of its own for the field's response): 9.1 min on 16 vCPUs (AMD EPYC)."]}}